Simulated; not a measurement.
{"formula": "Cu2ZnO4", "space_group": "I4_1/amd", "property": "band gap", "method": {"name": "HSE06, without phonons or spin–orbit coupling, but for the values that name the coupling", "program": "dft", "known_error": "In our one test on a compound with trivalent Cu, Ag or Au, the mixed-valent AgO, HSE06's gap was a few tenths of an eV narrower than the measured one, though it often overstates other metals' gaps between d levels."}, "notes": ["If this gap lies between the filled and the empty d levels of Cu, HSE06 may overstate it, since in pyrite it sets such levels over 1 eV farther apart than GW does (Zhang and Jiang, 2021, Front. Chem. 9, 747972).", "HSE06's band edges were sought on its k-mesh, at points where the ground state's bands lie at or near their edges, and where its own levels pointed to a narrower gap. So a place that symmetry doesn't fix is usually taken from those bands, and is only rough.", "Coordinates of k are in the reciprocal axes of the conventional cell."], "values": {"band_gap_eV": 2.27, "gap_type": "indirect", "valence_top_at": "Γ", "conduction_bottom_at": "near k = (0.49, 0.42, 0.45)", "least_direct_gap_eV": 2.39, "least_direct_gap_at": "near k = (0.49, 0.39, 0.49)", "band_gap_with_spin_orbit_eV": 2.27}, "structure": {"origin_choice": 2, "cell": {"a": 5.405, "c": 10.469}, "sites": [["Cu", "8c", 0, 0, 0], ["Zn", "4b", 0, 0.25, 0.375], ["O", "16h", 0, 0.0223, 0.7486]], "relaxed_in": "r²SCAN", "starting_structure": "a calculated one from the Materials Project"}, "ground_state": {"method": "r²SCAN", "program": "dft", "energy_above_hull_meV_per_atom": 36, "band_gap_eV": 0.66, "magnetic_order": "none"}, "notes_on_the_results": {"notes": ["Spin–orbit coupling doesn't change the gap in r²SCAN on this structure, and so is taken not to change HSE06's.", "In hindsight, the test on AgO probably shows no error of HSE06's.", "The remaining notes are on the crystal's structure and ground state.", "The crystal lies 36 meV per atom above another structure of this formula, one from the Materials Project in space group Fd-3m."]}, "run_times": {"this_property": ["HSE06 single point with band energies (14 atoms, 5×5×5 k-mesh, bands at 7 k-points): 24 s on 16 vCPUs (AMD EPYC).", "r²SCAN+SOC single point with band energies (14 atoms, 5×5×5 k-mesh, with a search for the band edges over many further k-points): 8 s on 16 vCPUs (AMD EPYC).", "Together these used 8.5 vCPU-minutes.", "Of these, the runs added for a study of the band edges with spin–orbit coupling (methods run: r²SCAN+SOC) used 2.1 vCPU-minutes.", "A calculation may also rest on runs that weren't added for it."]}}